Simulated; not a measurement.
{"formula": "ScCo2GeC", "space_group": "Cmcm", "property": "optical response and colour of a metal", "method": {"name": "r²SCAN", "program": "dft", "known_error": "In our tests on 21 metals, its reflectance near 633 nm missed the measured one by 4 percentage points in the median, but by 19 to 28 in copper, TiN and AuAl₂, and in an earlier test by 38 in VN."}, "notes": ["The spectrum is that of independent particles, without local fields or spin–orbit coupling. The free electrons' damping isn't calculated, but taken as 0.1 eV. The transitions between bands are smeared by 0.1 eV, and their lifetimes, which would smooth peaks and dips, are left out.", "A reflectance is a flat surface's at normal incidence, and the colour is that of its mirror reflection in daylight. They and ε are means over polarisations. The film is free-standing and has that mean ε, and the sunlight is AM1.5G. The sphere is far smaller than the wavelength, and a value for a range is a mean over photon energy.", "The lowest plasmon is taken as the first energy at which ε₁ rises through zero with an ε₂ under 2, or under 5 if that zero is sharp. The strongest peak of energy loss can lie far higher. Over 8 eV ε₁ often grazes zero, so the plasmon can be many eV wide, and another zero could have counted. Its energy hasn't been tested against measurement.", "The remaining notes are on the crystal's structure and ground state.", "r²SCAN puts the magnetic metals Cr, Fe and Co too low in energy beside many of their compounds, so one that has been made can seem unstable, most of all where that element is among its competing phases."], "structure": {"cell": {"a": 3.566, "b": 10.477, "c": 6.678}, "sites": [["Sc", "4c", 0, 0.4582, 0.25], ["Co", "8f", 0, 0.1596, 0.0545], ["Ge", "4c", 0, 0.734, 0.25], ["C", "4a", 0, 0, 0]], "relaxed_in": "r²SCAN", "starting_structure": "a calculated one, made by putting other elements into a structure from the Materials Project or the Crystallography Open Database and relaxing it with the learned potential PET-OMat"}, "values": {"unscreened_plasma_energy_of_free_electrons_eV": 3.08, "least_unscreened_plasma_energy_over_polarisations_eV": 2.7, "polarisation_of_plasmon_and_onset": "along c", "lowest_plasmon_eV": 8.78, "interband_onset_eV": null, "reflectance_percent": {"450 nm": 47, "550 nm": 47, "633 nm": 50, "650 nm": 52}, "permittivity_at_633_nm": {"ε1": 1.9, "ε2": 18}, "interband_ε2": {"0.5 eV": 32, "0.75 eV": 25, "1 eV": 31, "1.25 eV": 26, "1.5 eV": 22, "2 eV": 18, "3 eV": 12, "5 eV": 8.9}, "colour_CIELAB": {"L*": 75, "a*": 1, "b*": 1, "C*": 1}, "sunlight_absorbed_by_an_opaque_piece_percent": 49, "daylight_through_a_10_nm_film_percent": 25, "width_of_hyperbolic_range_eV": 0.0, "absorption_of_a_small_sphere_in_water_um2_per_um3": {"400 to 700 nm": 14, "700 to 1350 nm": 4.4}, "mean_interband_ε2_from_800_to_2500_nm": 27}, "ground_state": {"method": "r²SCAN", "program": "dft", "energy_above_hull_meV_per_atom": 20, "magnetic_order": "none"}, "notes_on_the_results": {"notes": ["The free electrons' plasma energy is 3.08 eV (2.7 along a, 3.2 along b and 3.3 along c). The plasmon is given for light polarised along c, where the crystal conducts best. That polarisation's ε₁ first rises through zero at 0.68 eV, but with an ε₂ of 15 that is too damped to count as a plasmon. The lowest zero that is sharp, or has little loss, is the plasmon at 8.78 eV.", "Up to 8 eV, the mean ε₂ of the transitions between bands has a local peak of 31 at 1.0 eV. For light polarised along c, the ε₂ of the transitions between bands is already over 1 at 0.3 eV, the lowest energy that is looked at, so no onset is given. A clear window, in which it stays under 1 just above the plasmon, is looked for only where the plasmon lies under 5 eV.", "At 633 nm, by axis, ε is 2.9 + 14i along a, 0.69 + 25i along b and 2.2 + 17i along c. Depending on the polarisation, it reflects 44% along a, 57% along b and 49% along c, a contrast of 12 points by the unrounded values.", "The absorption of a small sphere of it in water has no strong, clear peak between 0.5 and 5 eV, but rises to 50 μm² per μm³ by 5 eV. The sphere's plasmon needs ε₁ near −3.5 and a small ε₂.", "From 3.85 eV to 6.15 eV, ε₁ is negative for one polarisation and positive for another, and that is the widest of several such stretches. But to count as hyperbolic it has to be larger in size than ε₂ in both, and no such range is 0.05 eV wide. Within that stretch it comes nearest at 5.28 eV, where ε is 1.8 + 6.7i along a, −2.8 + 9.2i along b and −0.44 + 11i along c."]}, "run_times": {"this_property": ["r²SCAN single point with independent-particle optics (10 atoms, 540 k-points, 270-point k-mesh for the optics, 135 bands, k·p interpolation between the k-points): 2.0 min on 4 vCPUs (AMD EPYC)."]}}